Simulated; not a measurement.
{"formula": "Cs2PaF7", "space_group": "C2/c", "property": "surface energy and band edges", "of": {"face": "(1 0 -1)", "termination": "F, with Cs at 0.36 Å beneath it as cut"}, "method": {"name": "r²SCAN on a slab, with HSE06 for the band edges that are marked so", "program": "dft", "known_error": "In our tests on ten faces, ionisation energies were on average 0.4 eV off in HSE06 and 0.8 in r²SCAN, and up to 1.1 and 1.7 too low (MgO), and seven faces' affinities 0.3 and 0.4 eV off on average, and up to 0.9 and 1.2; the surface energy is untested."}, "notes": ["The cut parts a slightly buckled plane of atoms, and a face that ends in the whole plane can have very different values.", "The cut breaks 18.0 Cs–F (2.97 to 3.37 Å) and 4.5 Pa–F (2.57 Å) bonds per nm², for the two new faces together.", "The slab is bare and stoichiometric. A learned potential (PET-OMat) chose its cut and starting positions, from which r²SCAN relaxed it, with its middle held. A reconstruction may have been missed.", "The remaining notes are on the crystal's structure and ground state.", "Few compounds of Pa have been made, so a missing competing phase is likelier than usual.", "Where empty 5f levels set the gap, that in r²SCAN can be far narrower than a hybrid functional's, and we haven't tested it against measurement.", "With spin–orbit coupling a gap in r²SCAN is usually too narrow, so it needn't be nearer the real one than the gap without."], "structure": {"cell": {"a": 14.459, "b": 7.305, "c": 8.3, "beta": 122.63}, "sites": [["Cs", "8f", 0.1703, 0.0122, 0.1197], ["Pa", "4e", 0, 0.4693, 0.25], ["F", "4e", 0, 0.1653, 0.25], ["F", "8f", 0.0688, 0.3778, 0.0752], ["F", "8f", 0.1052, 0.3002, 0.7882], ["F", "8f", 0.1626, 0.38, 0.4725]], "relaxed_in": "r²SCAN", "starting_structure": "a measured one from the Crystallography Open Database", "slab": {"atoms": 100, "thickness_A": 20.7, "surface_cell": {"a": 7.3, "b": 12.19, "gamma": 90.0}}}, "values": {"surface_energy_J_per_m2": 0.18, "ionisation_energy_eV": 7.66, "electron_affinity_eV": 3.05, "ionisation_energy_hse06_eV": 8.73, "electron_affinity_hse06_eV": 2.45, "gap_at_face_eV": 4.61, "tensile_surface_stress_averaged_over_directions_N_per_m": 0.2, "outer_atoms_move_out_from_slab_middle_A": {"F": -0.1}}, "ground_state": {"method": "r²SCAN", "program": "dft", "energy_above_hull_meV_per_atom": 0, "magnetic_order": "none"}, "notes_on_the_results": {"notes": ["The values leave out spin–orbit coupling, which takes the crystal's gap from 4.61 to 4.34 eV, and can move both band edges."]}, "run_times": {"this_property": ["The learned potential PET-OMat, first guess at the structure, which DFT may not use (20 atoms): 13 s on 4 vCPUs (AMD EPYC).", "The learned potential PET-OMat, screening and relaxations of candidate slabs, 4 runs: from 1.8 min (at most 128 atoms, 1 face) to 13 min (at most 128 atoms, 15 faces) on 16 vCPUs, summing to 23 min.", "r²SCAN relaxation in a fixed cell, 6 runs (6 k-points, cell with vacuum): from 26 s (40 atoms, 7 steps) to 86 s (100 atoms, 6 steps) on 16 vCPUs (AMD EPYC), summing to 4.4 min.", "r²SCAN single point, 7 runs (cell with vacuum): from 10 s (40 atoms, 4 k-points) to 46 s (100 atoms, 6 k-points) on 16 vCPUs (AMD EPYC), summing to 2.9 min.", "r²SCAN single point, 5 runs: from 21 s (20 atoms, 36 k-points) to 53 s (60 atoms, 2 k-points, cell with vacuum) on 4 vCPUs (AMD EPYC), summing to 2.6 min.", "r²SCAN single point with band energies, 3 runs (cell with vacuum): from 41 s (60 atoms, 9 k-points, bands at 20 k-points) to 83 s (100 atoms, 6 k-points, bands at 14 k-points) on 16 vCPUs (AMD EPYC), summing to 2.9 min.", "r²SCAN single point with band energies, 2 runs (20 atoms, bands at 1 k-point): 14 s (16 k-points) and 16 s (3×3×3 k-mesh) on 4 vCPUs (AMD EPYC).", "HSE06 single point with band energies (20 atoms, 16 k-points, bands at 3 k-points): 92 s on 16 vCPUs (AMD EPYC).", "HSE06 single point, 3 runs (cell with vacuum): from 8.2 min (40 atoms, 4 k-points) to 23 min (60 atoms, 2 k-points) on 16 vCPUs (AMD EPYC), summing to 41 min.", "Together these used 20 vCPU-hours.", "These runs were for 3 cuts of its faces together."]}}